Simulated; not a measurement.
{"formula": "Rh5AuIn4", "space_group": "P4/mmm", "property": "optical response and colour of a metal", "method": {"name": "r²SCAN", "program": "dft", "known_error": "In our tests on 21 metals, its reflectance near 633 nm missed the measured one by 4 percentage points in the median, but by 19 to 28 in copper, TiN and AuAl₂, and in an earlier test by 38 in VN."}, "notes": ["The spectrum is that of independent particles, without local fields or spin–orbit coupling. The free electrons' damping isn't calculated, but taken as 0.1 eV. The transitions between bands are smeared by 0.1 eV, and their lifetimes, which would smooth peaks and dips, are left out.", "A reflectance is a flat surface's at normal incidence, and the colour is that of its mirror reflection in daylight. They and ε are means over polarisations. The film is free-standing and has that mean ε, and the sunlight is AM1.5G. The sphere is far smaller than the wavelength, and a value for a range is a mean over photon energy.", "The lowest plasmon is taken as the first energy at which ε₁ rises through zero with an ε₂ under 2, or under 5 if that zero is sharp. The strongest peak of energy loss can lie far higher. Over 8 eV ε₁ often grazes zero, so the plasmon can be many eV wide, and another zero could have counted. Its energy hasn't been tested against measurement."], "values": {"unscreened_plasma_energy_of_free_electrons_eV": 3.91, "least_unscreened_plasma_energy_over_polarisations_eV": 3.45, "polarisation_of_plasmon_and_onset": "across c", "lowest_plasmon_eV": 12.02, "interband_onset_eV": null, "reflectance_percent": {"450 nm": 48, "550 nm": 55, "633 nm": 53, "650 nm": 53}, "permittivity_at_633_nm": {"ε1": -0.96, "ε2": 18}, "interband_ε2": {"0.5 eV": 47, "0.75 eV": 36, "1 eV": 33, "1.25 eV": 29, "1.5 eV": 24, "2 eV": 18, "3 eV": 11, "5 eV": 8.4}, "plasmonic_quality_−ε1/ε2_at_633_nm": 0.05, "colour_CIELAB": {"L*": 78, "a*": -3, "b*": 5, "C*": 6}, "sunlight_absorbed_by_an_opaque_piece_percent": 43, "daylight_through_a_10_nm_film_percent": 26, "width_of_hyperbolic_range_eV": 0.0, "absorption_of_a_small_sphere_in_water_um2_per_um3": {"400 to 700 nm": 19, "700 to 1350 nm": 5.6}, "mean_interband_ε2_from_800_to_2500_nm": 33}, "structure": {"cell": {"a": 3.203, "c": 15.898}, "sites": [["Rh", "1a", 0, 0, 0], ["Rh", "2g", 0, 0, 0.1996], ["Rh", "2g", 0, 0, 0.3972], ["Au", "1d", 0.5, 0.5, 0.5], ["In", "2h", 0.5, 0.5, 0.1014], ["In", "2h", 0.5, 0.5, 0.3049]], "relaxed_in": "r²SCAN", "starting_structure": "a calculated one from the Alexandria database"}, "ground_state": {"method": "r²SCAN", "program": "dft", "energy_above_hull_meV_per_atom": 38, "magnetic_order": "none"}, "notes_on_the_results": {"notes": ["The free electrons' plasma energy is 3.91 eV (4.1 across c and 3.4 along c). The plasmon is given for light polarised across c, where the crystal conducts best. That polarisation's ε₁ first rises through zero at 1.05 eV, but with an ε₂ of 34 that is too damped to count as a plasmon. The lowest zero that is sharp, or has little loss, is the plasmon at 12.02 eV.", "Up to 8 eV, the mean ε₂ of the transitions between bands has local peaks of 8.6 at 5.1 eV and 10 at 6.9 eV. For light polarised across c, the ε₂ of the transitions between bands is already over 1 at 0.3 eV, the lowest energy that is looked at, so no onset is given. A clear window, in which it stays under 1 just above the plasmon, is looked for only where the plasmon lies under 5 eV.", "At 633 nm, by axis, ε is −2.2 + 19i across c and 1.5 + 16i along c. Depending on the polarisation, it reflects 55% across c and 49% along c, a contrast of 6 points.", "Between 0.5 and 5 eV, a small sphere of it in water absorbs with its most prominent peak at 3.70 eV, where its cross-section for each volume is 48 μm² per μm³ and ε is −0.39 + 6.2i for the polarisation that absorbs most. The sphere's plasmon needs ε₁ near −3.5 and a small ε₂.", "From 1.80 eV to 2.22 eV, ε₁ is negative for one polarisation and positive for another, and that is the widest of several such stretches. But to count as hyperbolic it has to be larger in size than ε₂ in both, and no such range is 0.05 eV wide. Within that stretch it comes nearest at 2.00 eV, where ε is −2.1 + 19i across c and 1.6 + 16i along c."]}, "run_times": {"this_property": ["r²SCAN single point with independent-particle optics (10 atoms, 392 k-points, 155 bands, k·p interpolation between the k-points): 2.3 min on 4 vCPUs (AMD EPYC)."]}}